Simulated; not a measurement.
{"formula": "Li4TiIrO6", "space_group": "C2", "property": "relaxed structure and formation energy", "method": {"name": "r²SCAN", "program": "Our DFT code, and our DFT code for spin–orbit coupling, in r²SCAN's locally collinear form", "known_error": "On oxides and halides in our tests, it missed measured formation enthalpies by 0.07 eV per atom and volumes by 1% on average. Its competing phases and elements may have used any of our builds. Put on one zero, their energies agreed within 0.13 meV per atom in nine of ten, but about one magnetic run in fifty ended in another state."}, "notes": ["A learned potential took the relaxation's first steps, and DFT finished it. No distortion of lower symmetry was looked for, except any that an order of spins or orbitals brings, so the crystal may be unstable against one.", "The values with spin–orbit coupling rest on a further run, with no atom moved and the spins started along c. All the others leave it out. In our tests on six compounds, our DFT code and VASP differed by 0.01 eV per atom on average in the coupling's effect on the formation energy.", "The hull is built from a list of measured and predicted phases of these elements, in the same method. Most of those were relaxed by a learned potential and then loosely by DFT, which in a few left the potential's cell as it was.", "In our tests the cohesive energies of 22 transition metals missed by 0.4 eV per atom on average, and a compound carries its elements' errors in proportion.", "A label such as Li1 counts that element's sites, in the structure's order.", "Our list of phases has no other structure of this formula, so none was compared.", "The magnetic orders were compared without spin–orbit coupling, which is strong on Ir, and can change which is lowest.", "r²SCAN can choose the wrong magnetic order, or give one to a crystal that really has none."], "caution": "Some of these results are doubtful; see the notes after them.", "structure": {"cell": {"a": 5.036, "b": 8.716, "c": 5.118, "beta": 109.04}, "sites": [["Li", "2a", 0, 0, 0], ["Li", "2a", 0, 0.3186, 0], ["Li", "2a", 0, 0.6568, 0], ["Li", "2b", 0, 0.1593, 0.5], ["Ti", "2b", 0, 0.8232, 0.5], ["Ir", "2b", 0, 0.4933, 0.5], ["O", "4c", 0.2347, 0.6627, 0.7395], ["O", "4c", 0.243, 0.8292, 0.2682], ["O", "4c", 0.2479, 0.9845, 0.7317]], "relaxed_in": "r²SCAN", "before_relaxation": {"source": "a calculated one from the Open Quantum Materials Database", "space_group": "C2", "cell": {"a": 5.04, "b": 8.714, "c": 5.118, "beta": 109.28}, "sites": [["Li", "2a", 0, 0, 0], ["Li", "2a", 0, 0.3191, 0], ["Li", "2a", 0, 0.6571, 0], ["Li", "2b", 0, 0.1589, 0.5], ["Ti", "2b", 0, 0.8255, 0.5], ["Ir", "2b", 0, 0.4923, 0.5], ["O", "4c", 0.2379, 0.6619, 0.7395], ["O", "4c", 0.2441, 0.8285, 0.2634], ["O", "4c", 0.2467, 0.9858, 0.7372]]}}, "values": {"formation_energy_eV_per_atom": -2.187, "energy_above_hull_meV_per_atom": 27, "cohesive_energy_eV_per_atom": 5.12, "band_gap_eV": 0.26, "gap_is_direct": false, "least_direct_gap_eV": 0.35, "density_g_per_cm3": 5.69, "volume_Å3_per_atom": 8.85, "magnetic_order": "ferromagnetic", "kind_of_order_is_decided_in_this_method": false, "net_moment_μB_per_formula_unit": 1.0, "formation_energy_with_spin_orbit_eV_per_atom": -2.199, "band_gap_with_spin_orbit_eV": 0.33, "dimensions_of_bonding": 3, "is_polar": true, "nearest_neighbours_Å": {"Ti–O": 1.96, "Ir–O": 2.0, "Li–O": 2.05}, "neighbours": {"Li1, Li2 and Li3": "6 O at 2.05 to 2.17 Å [LiO₆ octahedron, angles 83 to 97°]", "Li4": "6 O (2 at 2.07, 2 at 2.08 and 2 at 2.09 Å) [LiO₆ octahedron, angles 86 to 93°]", "Ti": "6 O (2 at 1.96, 2 at 1.98 and 2 at 1.99 Å) [TiO₆ octahedron]", "Ir": "6 O (2 at 2.00 and 4 at 2.03 Å) [IrO₆ octahedron, angles 85 to 92°]", "O1, O2 and O3": "1 Ti at 1.96 to 1.99 Å, 1 Ir at 2.00 to 2.03 Å and 4 Li at 2.05 to 2.17 Å"}, "shortest_distances_of_other_pairs_Å": {"Li–Li": 2.78, "Ti–Ir": 2.88, "Li–Ti": 2.89, "Li–Ir": 2.9}, "lowest_mixture_of_other_formulas": [{"formula": "Li2IrO3", "space_group": "C2/m", "share_of_atoms": 0.5, "formation_energy_eV_per_atom": -1.557, "structure_is_by_analogy": true}, {"formula": "Li2TiO3", "space_group": "C2/c", "share_of_atoms": 0.5, "formation_energy_eV_per_atom": -2.871, "structure_is_from": "the Materials Project"}], "energy_above_that_mixture_meV_per_atom": 27}, "notes_on_the_results": {"notes": ["Through their 6 O, Li1 to Li3 each share edges with 8 Li, 2 Ti and 2 Ir, and corners with 2 Li (Li–O–Li 174 to 175°), 2 Ti and 2 Ir. Through its 6 O, Li4 shares edges with 6 Li, 3 Ti and 3 Ir, and corners with 6 Li (Li–O–Li 174 to 175°). Through its 6 O, Ti shares edges with 9 Li and 3 Ir, and corners with 6 Li. Through its 6 O, Ir shares edges with 9 Li and 3 Ti, and corners with 6 Li.", "The formation energy is relative to bcc Li, ω-Ti (lower in r²SCAN than its usual form), fcc Ir and O₂ molecules.", "The magnetic order is undecided, since an order that lay near or below parallel spins in rougher runs has no final run on this structure.", "A distortion to a lower symmetry strains the crystal by up to 0.4% and shifts atoms by up to 0.06 Å, which is averaged out in the structure that is given. Before that averaging, Ir has 6 O at 2.00 to 2.07 Å.", "The band gap is indirect, from the zone-boundary point k = (0.5, 0.5, 0) to a point near k = (0.54, 0.34, −0.37). Both edges of the gap belong to the minority spin. The least direct gap within one spin lies at a point near k = (0.5, 0.4, −0.21). Here k is in the reciprocal axes of the conventional cell.", "Spin–orbit coupling changes the gap by at most a third, and on average narrows the direct gaps by under a third of the least one, so the bands are taken not to be inverted by it.", "Without a U, the gap in r²SCAN of a compound with moments on an open d shell can be several times too narrow.", "Spin–orbit coupling takes its largest spin moment from 0.47 to 0.30 μB.", "The two runs' gaps are 0.33 eV with the coupling and 0.27 eV without it. The gap with the coupling is given as it stands, so its difference from the ground state's own gap includes the change of PAW data. The spins' common axis was held where it started, and another may be lower in energy.", "With spin–orbit coupling, Ir's spin density can point many ways within each atom, and r²SCAN has no unique form for that. The run with it takes the locally collinear form, which follows the spin's direction at each point. The gap and Ir's spin can depend strongly on that choice, and on the code. The projected form, which is our DFT code's default and takes only the spin along one axis, tends to give narrower gaps, and the multicollinear form wider ones. None is known to be the most accurate. We haven't tested this form's energies or densities of states against another code."]}, "run_times": {"relaxation_and_ground_state": ["The learned potential PET-MAD, first guess at the structure, which DFT may not use (12 atoms): 12 s on 4 vCPUs (AMD EPYC).", "Our DFT code, r²SCAN single point, 7 runs (12 atoms): from 16 s (192 k-points, light settings) to 34 s (192 k-points, spin-polarised, light settings) on 4 vCPUs, summing to 3.2 min.", "Our DFT code, r²SCAN single point, 15 runs (spin-polarised): from 6 s (24 atoms, 96 k-points, light settings) to 55 s (48 atoms, 48 k-points, light settings) on 16 vCPUs, summing to 5.9 min.", "Our DFT code, r²SCAN relaxation, 3 runs (spin-polarised): from 27 s (24 atoms, 196 k-points, 7 steps) to 1.9 min (24 atoms, 108 k-points, 13 steps) on 16 vCPUs, summing to 2.9 min.", "Our DFT code, r²SCAN single point with band energies, 3 runs (12 atoms, 392 k-points, spin-polarised): from 20 s (bands at 646 k-points) to 36 s (bands at 52 k-points) on 16 vCPUs, summing to 76 s.", "Our DFT code, r²SCAN single point with band energies (12 atoms, 5×5×5 k-mesh, bands at 23 k-points, spin-polarised): 57 s on 4 vCPUs (Intel Xeon).", "Our DFT code, r²SCAN+SOC single point with band energies (12 atoms, 5×5×5 k-mesh, bands at 23 k-points, with a search for the band edges over many further k-points): 5.0 min on 4 vCPUs (Intel Xeon).", "Together these used 3.3 vCPU-hours."]}}